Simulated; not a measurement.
{"formula": "Rb2SrCd2S4", "space_group": "C2/m", "property": "effective masses", "method": {"name": "r²SCAN+rVV10 without spin–orbit coupling or phonons, as the bare bands' conductivity masses, averaged over each edge's carriers at 300 K", "program": "The DFT code and BoltzTraP2 26.3.1", "known_error": "In our tests against HSE06 with spin–orbit coupling, r²SCAN's mean masses were 8% off for the electrons of 12 semiconductors and 13% off for the holes of nine, which were mostly too light."}, "notes": ["A carrier's mass is the harmonic mean over directions.", "The distance to the next band is the least at one k-point, among the states within 0.1 eV of the edge.", "Coordinates of k are in the reciprocal axes of the conventional cell.", "The remaining notes are on the crystal's structure and ground state.", "The gap in r²SCAN+rVV10 is typically 20 to 30% too narrow, by our tests."], "structure": {"cell": {"a": 16.087, "b": 4.239, "c": 7.907, "beta": 109.7}, "sites": [["Rb", "4i", 0.1237, 0, 0.543], ["Sr", "2a", 0, 0, 0], ["Cd", "4i", 0.3294, 0, 0.0216], ["S", "4i", 0.2077, 0, 0.18], ["S", "4i", 0.4796, 0, 0.2435]], "relaxed_in": "r²SCAN+rVV10", "starting_structure": "a calculated one from the Alexandria database"}, "values": {"electron_mass_mₑ": 0.31, "electron_masses_by_direction_mₑ": {"along b": 0.27, "along a": 0.31, "normal to the ab plane": 0.37}, "electron_density_of_states_mass_mₑ": 0.3, "effective_density_of_conduction_states_at_300_K_per_cm3": 4.2e+18, "conduction_bottom_at": "Γ", "distance_to_the_next_conduction_band_eV": 1.09, "hole_mass_mₑ": 1.3, "hole_masses_by_direction_mₑ": {"along c": 0.53, "along b": 3.6, "normal to the bc plane": 12}, "hole_density_of_states_mass_mₑ": 3.4, "effective_density_of_valence_states_at_300_K_per_cm3": 1.6e+20, "valence_top_at": "near k = (0, 0.1, 0)", "distance_to_the_next_valence_band_eV": 0.06}, "ground_state": {"method": "r²SCAN+rVV10", "program": "dft", "energy_above_hull_meV_per_atom": 13, "magnetic_order": "none"}, "notes_on_the_results": {"notes": ["The valence band comes within 0.02 eV of its top at Γ too."]}, "run_times": {"this_property": ["r²SCAN+rVV10 single point with band energies, 5 runs (9 atoms, 36 k-points): from 12 s (bands at 320 k-points) to 15 s (bands at 276 k-points) on 16 vCPUs (Intel Xeon), summing to 66 s.", "r²SCAN+rVV10 single point with band energies (9 atoms, 36 k-points, bands at 1 k-point): 7 s on 4 vCPUs (Intel Xeon).", "BoltzTraP2, band interpolation and Boltzmann transport (9 atoms, 4 bands, 570 irreducible k-points): 6 s on 4 vCPUs (AMD EPYC).", "Together these used 18 vCPU-minutes."]}}